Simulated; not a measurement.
{"formula": "Pd4Si", "space_group": "Cmmm", "property": "vacancy", "of": {"defect": "Si vacancy", "charge": 0}, "method": {"name": "r²SCAN supercell, relaxed in a fixed cell", "program": "dft", "known_error": "In 25 pure metals the vacancy's energy was 0.3 eV from the measured one on average and up to 1.1 eV off; no alloy or metallic compound was checked, and of magnetic compounds only two oxides, whose O vacancies were 0.3 and 0.9 eV too high."}, "notes": ["It is in a supercell of 60 atoms that repeats every 9.8 Å.", "In the compound the chemical potential of Si is at most its element's, and wherever it is lower, the vacancy costs less by as much."], "values": {"formation_energy_with_its_atom_put_in_its_element_eV": 3.52, "the_same_with_no_atom_moved_eV": 3.6, "element_as": "Si (space group Fd-3m)", "change_of_net_moment_muB": 0.0}, "structure": {"cell": {"a": 3.986, "b": 9.819, "c": 3.871}, "sites": [["Pd", "4i", 0, 0.3569, 0], ["Pd", "4j", 0, 0.1452, 0.5], ["Si", "2a", 0, 0, 0]], "relaxed_in": "r²SCAN", "starting_structure": "a calculated one from the Alexandria database"}, "ground_state": {"method": "r²SCAN", "program": "dft", "energy_above_hull_meV_per_atom": 20, "magnetic_order": "none"}, "notes_on_the_results": {"notes": ["Relaxing moves the nearest atoms: 8 Pd by 0.03 Å inwards.", "A learned potential (PET-OMat) gave DFT its first guess, and found no other low minimum by pushing the atoms around this vacancy."]}, "run_times": {"this_property": ["The learned potential PET-OMat, relaxations of a supercell with a vacancy (59 atoms, 1 defect position): 44 s on 16 vCPUs (AMD EPYC).", "r²SCAN relaxation in a fixed cell, 2 runs (3×3×3 k-mesh): 19 s (59 atoms, 4 steps) and 24 s (60 atoms, 5 steps) on 16 vCPUs (Intel Xeon).", "r²SCAN single point, 3 runs (59 atoms): from 37 s (3×3×3 k-mesh, spin-polarised) to 1.8 min (160 k-points) on 16 vCPUs (Intel Xeon), summing to 3.4 min.", "r²SCAN single point (59 atoms, 3×3×3 k-mesh): 43 s on 4 vCPUs (AMD EPYC 9R45).", "r²SCAN single point (5 atoms, 1,920 k-points): 13 s on 16 vCPUs (AMD EPYC).", "r²SCAN single point (5 atoms, 324 k-points): 9 s on 4 vCPUs (Intel Xeon Platinum 8175M).", "Together these used 85 vCPU-minutes.", "Its runs, timed or not, include those on the perfect crystal, but not any shared ones behind its element's energy."]}}